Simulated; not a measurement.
{"formula": "NbIr2Pt", "space_group": "P4/mmm", "property": "electric field gradients and quadrupole couplings", "method": {"name": "r²SCAN", "program": "dft", "known_error": "These runs use's own PAW data, which differ from the ground state's."}, "notes": ["The gradients are for atoms at rest. Vzz is the tensor's principal value of largest size. A coupling is the size of eQVzz/h, for the isotope's tabulated quadrupole moment Q (Stone, IAEA, INDC(NDS)-0833, 2021).", "Spin–orbit coupling is left out, which can move the gradients at and beside Ir and Pt. In our tests it moved some heavy elements' by next to nothing, and Bi's in Bi₂Se₃ by over half.", "We haven't compared a gradient at Pt with measurement, so the known error doesn't cover it."], "caution": "Some of these results are doubtful; see the notes after them.", "values": {"sites": {"Nb": {"Vzz_1e21_V_per_m2": -1.64, "asymmetry": 0.0, "isotope": "93Nb", "quadrupole_coupling_size_MHz": 12.7, "highest_NQR_line_MHz": 2.11}, "Ir": {"Vzz_1e21_V_per_m2": 5.19, "asymmetry": 0.64, "Vzz_axis": "along c", "isotope": "191Ir", "quadrupole_coupling_size_MHz": 102, "highest_NQR_line_MHz": 54.5}, "Pt": {"Vzz_1e21_V_per_m2": -0.39, "asymmetry": 0.0}}}, "structure": {"cell": {"a": 3.957, "c": 3.85}, "sites": [["Nb", "1a", 0, 0, 0], ["Ir", "2e", 0, 0.5, 0.5], ["Pt", "1c", 0.5, 0.5, 0]], "relaxed_in": "r²SCAN", "starting_structure": "a calculated one from the Alexandria database"}, "ground_state": {"method": "r²SCAN", "program": "dft", "energy_above_hull_meV_per_atom": 69, "magnetic_order": "none"}, "notes_on_the_results": {"notes": ["By Löwdin's projections in the DFT code, Ir's d orbitals hold 7.94 electrons, and dxy + dx²−y² − (dxz + dyz)/2 − dz² is −0.03, with z along the axis of Vzz. These counts move charge from anions to cations, so they compare only between sites with like neighbours, and to about 0.03 electron. A positive imbalance makes Vzz more positive, but uneven p orbitals, which aren't counted, often outweigh it.", "The gradient at Pt is what is left of large parts that cancel.", "The gradient at Ir is less sure than the known error says.", "At Nb and Pt, a coarser mesh of k-points may change the gradient by up to a quarter, or by 0.04 × 10²¹ V/m² where it is small."]}, "run_times": {"this_property": ["r²SCAN single point with electric field gradients (4 atoms, 16,000 k-points): 68 s on 4 vCPUs (Intel Xeon).", "r²SCAN single point with electric field gradients on a coarser k-mesh as a check (4 atoms, 6,300 k-points): 59 s on 4 vCPUs (Intel Xeon).", "r²SCAN single point (4 atoms, 3,528 k-points): 32 s on 4 vCPUs (Intel Xeon).", "Together these used 11 vCPU-minutes."]}}